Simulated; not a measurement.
{"material": "Rh₂Sn on InGaP₂(001)", "family": "metallic compounds on III–V and II–VI semiconductors", "design": {"semiconductor": "InGaP2", "face": "(001)", "contact": "Rh2Sn"}, "name": "Rh₂Sn on InGaP₂(001)", "semiconductor": "InGaP2", "semiconductor_face": "(001)", "contact": "Rh2Sn", "contact_structure": "relaxed from COD 1522864", "contact_space_group": "Pnma", "spin": "none, so any magnetic order is left out", "terminating_element": null, "segregated_element": null, "method": "Periodic cells of alternating semiconductor and contact, each with two interfaces and its own orientation of the contact, which takes the strain. The learned potential PET-MAD chose each cell's endings and arrangement. Our DFT code then relaxed all but the semiconductor's middle in r²SCAN (PAW, 480 eV). A barrier joins r²SCAN's Fermi level to the bulk's HSE06 band edges through the electrostatic potential in that middle, with spin–orbit coupling in the valence edge. It and the interface energy are means of the cell's two interfaces. The interface energy is against the bulk semiconductor and the strained contact, whose strain energy is the learned potential's, at the chemical potentials given, which are in the middle of any range that is left free, and against the pure element for any added atoms. That with no reservoir has each cell at the potentials that favour it least, of those that the two crystals allow with the difference between the two mixed elements held as given. A relaxation has settled once its forces are under 0.12 eV/Å and the next step promises under 0.03 eV, or once they are under 0.35 eV/Å and two steps have gained under 0.03 eV.", "check_against_measurements": {"summary": "This method failed its comparison with measurements on such contacts. Against 47 published barriers of cleanly laid contacts on III–V crystals, nearly all pure metals and two on an antimony-covered face, it was 0.30 eV off (root mean square), and 0.19 eV too low on average. The difference between two contacts on one crystal was 0.22 eV off, which is worse than the 0.17 eV of predicting none, though the difference between two semiconductors under one metal did beat that. These compounds, the ordered alloys and interface energies are unchecked. So these values are this method's, and aren't known to be a real contact's.", "properties": {}}, "notes": ["every interface is clean and at 0 K; the search lets the outer 3 to 4 Å of each crystal mix, which for a reactive metal can take up most or all of the contact, as that may be only 11 Å thick", "the search is short and can miss the lowest arrangement, and the barriers have no image lowering or band bending", "the k-mesh is shifted to leave out the zone's centre, so states at a band's very edge aren't sampled; a negative barrier means that the Fermi level lies in the band, and its size is rough", "VASP supplied the band edges' small steps from the k-mesh to the true extrema, and the spin–orbit shift", "the two mixed elements' chemical potentials differ as the energies of formation of InP and GaP do, or as nearly as the contact allows", "InGaP₂ is an ordered crystal, which stands for the alloy with equal parts"], "caution": "Some of these results are doubtful; see the notes after them.", "electron_barrier_eV": 0.9, "hole_barrier_eV": 0.83, "hse06_band_gap_eV": 1.73, "interface_energy_J_per_m2": 0.24, "interface_energy_with_no_reservoir_J_per_m2": 0.57, "values_are": "means over the cells", "cells_without_a_result": 0, "barrier_standard_error_eV": 0.16, "barrier_standard_error_is": "from the difference between a cell's two interfaces", "chemical_potentials_against_the_elements_eV": {"In": -0.35, "Ga": -0.64, "P": -0.35, "Rh": -0.31, "Sn": -0.62}, "cells": [{"contact_face": "(001)", "contact_strains_percent": [2.1, 0.4], "area_angstrom2": 96.1, "formula": "Ga23In24P54Rh73Sn32", "electron_barrier_eV": 0.93, "hole_barrier_eV": 0.8, "interface_energy_J_per_m2": 0.24, "rough_electron_barriers_at_the_semiconductors_upper_and_lower_faces_from_the_field_in_its_middle_eV": [0.73, 1.14], "k_mesh": [6, 2, 1], "largest_force_eV_per_angstrom": 0.082, "relaxation_settled": true, "thickest_mixed_layer_angstrom": 2.3, "contact_atoms": 105, "contact_atoms_over_3.6_angstrom_from_the_semiconductors": 68, "structure_from_the_learned_potential": {"lattice_angstrom": [[4.002, 4.002, 0.0], [-12.006, 12.006, 0.0], [-0.524, -1.542, 41.12]], "species": ["Sn", "Sn", "Sn", "Sn", "Rh", "Rh", "Rh", "Rh", "Sn", "Sn", "Rh", "Rh", "Sn", "Sn", "Rh", "Rh", "P", "Rh", "Rh", "Rh", "Rh", "P", "Rh", "P", "P", "Rh", "P", "Rh", "Rh", "P", "In", "In", "In", "In", "In", "In", "P", "P", "P", "P", "P", "P", "Ga", "Ga", "Ga", "Ga", "Ga", "Ga", "P", "P", "P", "P", "P", "P", "In", "In", "In", "In", "In", "In", "P", "P", "P", "P", "P", "P", "Ga", "Ga", "Ga", "Ga", "Ga", "Ga", "P", "P", "P", "P", "P", "P", "In", "In", "In", "In", "In", "In", "P", "P", "P", "P", "P", "P", "Ga", "Ga", "Ga", "Ga", "Ga", "Ga", "P", "P", "P", "P", "P", "P", "In", "In", "In", "In", "In", "In", "P", "P", "P", "P", "P", "P", "Ga", "Rh", "Ga", "Rh", "Ga", "P", "Ga", "Rh", "Ga", "Rh", "Rh", "P", "P", "P", "P", "Rh", "P", "Rh", "Rh", "Rh", "Rh", "Rh", "Sn", "Sn", "Rh", "Sn", "Sn", "Rh", "Rh", "Rh", "Rh", "Rh", "Sn", "Sn", "Sn", "Sn", "Rh", "Rh", "Rh", "Rh", "Rh", "Rh", "Rh", "Rh", "Sn", "Sn", "Sn", "Sn", "Rh", "Rh", "Rh", "Rh", "Rh", "Rh", "Rh", "Rh", "Sn", "Sn", "Sn", "Sn", "Rh", "Rh", "Rh", "Rh", "Rh", "Rh", "Rh", "Rh", "Sn", "Sn", "Sn", "Sn", "Rh", "Rh", "Rh", "Rh", "Rh", "Rh", "Rh", "Rh", "Sn", "Sn", "Sn", "Sn", "Rh", "Rh", "Rh", "Rh", "Rh", "Rh", "Rh", "Rh"], "cartesian_positions_angstrom": [[-3.984, 10.376, -15.638], [-1.296, 7.39, -15.536], [1.972, 4.276, -15.582], [-7.033, 13.444, -15.576], [-6.247, 8.507, -15.475], [-9.017, 11.147, -15.402], [-0.377, 2.352, -15.318], [-3.194, 5.032, -14.989], [-10.609, 12.849, -14.362], [-4.702, 6.965, -14.226], [0.916, 6.349, -14.144], [-4.818, 12.496, -14.189], [-0.793, 4.368, -13.825], [-7.022, 10.473, -13.89], [-8.315, 13.111, -13.206], [-4.538, 9.854, -13.128], [-4.127, 4.212, -12.956], [-1.894, 6.72, -12.879], [-9.817, 10.609, -12.538], [1.846, 3.268, -12.405], [-1.862, 9.416, -12.298], [-7.94, 15.129, -12.285], [-0.106, 1.324, -12.272], [1.671, 5.481, -12.188], [-3.979, 11.8, -12.189], [-2.269, 3.723, -11.848], [-3.524, 8.028, -11.918], [-6.219, 11.893, -11.798], [-5.819, 7.989, -11.729], [-8.499, 11.943, -11.256], [-1.995, 5.751, -10.144], [-10.048, 13.892, -10.103], [-6.024, 9.972, -9.958], [-5.976, 13.702, -9.873], [-6.005, 6.306, -9.74], [-1.976, 2.443, -9.568], [-8.049, 14.044, -8.404], [-0.107, 5.998, -8.348], [-3.907, 6.01, -8.372], [0.11, 1.983, -8.291], [-4.048, 10.012, -8.304], [-7.996, 9.98, -8.306], [-8.018, 7.999, -6.983], [-8.027, 12.031, -7.074], [-4.031, 4.025, -7.043], [-3.971, 8.0, -7.036], [0.015, -0.039, -7.02], [0.035, 4.015, -6.998], [-6.036, 12.01, -5.715], [-9.996, 12.005, -5.716], [-1.994, 8.01, -5.704], [-5.985, 7.996, -5.714], [2.023, 4.009, -5.706], [-2.005, 3.992, -5.729], [-6.003, 10.005, -4.164], [-10.005, 10.005, -4.164], [-2.001, 6.003, -4.164], [-6.003, 6.003, -4.164], [-10.005, 14.007, -4.164], [-2.001, 2.001, -4.164], [-4.002, 10.005, -2.616], [-8.004, 10.005, -2.616], [0.0, 6.003, -2.616], [-4.002, 6.003, -2.616], [-8.004, 14.007, -2.616], [0.0, 2.001, -2.616], [-8.004, 8.004, -1.308], [-8.004, 12.006, -1.308], [-4.002, 4.002, -1.308], [-4.002, 8.004, -1.308], [0.0, 0.0, -1.308], [0.0, 4.002, -1.308], [-6.003, 12.006, 0.0], [-10.005, 12.006, 0.0], [-2.001, 8.004, 0.0], [-6.003, 8.004, 0.0], [2.001, 4.002, 0.0], [-2.001, 4.002, 0.0], [-6.003, 10.005, 1.549], [-10.005, 10.005, 1.549], [-2.001, 6.003, 1.549], [-6.003, 6.003, 1.549], [-10.005, 14.007, 1.549], [-2.001, 2.001, 1.549], [-4.002, 10.005, 3.098], [-8.004, 10.005, 3.098], [0.0, 6.003, 3.098], [-4.002, 6.003, 3.098], [-8.004, 14.007, 3.098], [0.0, 2.001, 3.098], [-8.004, 8.004, 4.406], [-8.004, 12.006, 4.406], [-4.002, 4.002, 4.406], [-4.002, 8.004, 4.406], [0.0, 0.0, 4.406], [0.0, 4.002, 4.406], [-6.022, 11.942, 5.708], [-9.979, 11.99, 5.714], [-2.003, 8.042, 5.716], [-6.03, 7.996, 5.705], [1.99, 3.926, 5.705], [-1.956, 4.02, 5.753], [-6.151, 13.957, 7.198], [-1.863, 1.942, 7.217], [-2.031, 6.069, 7.306], [-5.99, 6.034, 7.311], [-6.162, 9.95, 7.318], [-10.031, 13.94, 7.35], [0.137, 6.355, 8.616], [-4.061, 9.881, 8.773], [-0.016, 1.213, 8.891], [-4.032, 6.302, 8.96], [-8.152, 10.227, 9.066], [-8.491, 15.044, 9.161], [-4.514, 11.955, 9.69], [-6.621, 13.944, 9.768], [-3.284, 4.206, 9.974], [-3.58, 8.225, 10.357], [0.203, 4.982, 10.489], [1.878, 3.292, 10.779], [-8.147, 12.329, 10.798], [0.511, 1.502, 11.107], [-5.872, 7.991, 11.158], [-4.96, 5.68, 11.281], [-7.559, 9.662, 11.379], [-1.776, 7.285, 11.509], [-5.907, 11.372, 11.488], [-10.254, 11.513, 11.512], [-1.313, 2.627, 11.891], [-1.848, 4.962, 11.9], [-3.154, 9.658, 12.129], [0.36, 6.855, 12.232], [-6.372, 13.368, 12.511], [2.564, 4.356, 12.667], [-4.289, 11.301, 13.13], [-1.894, 8.375, 13.555], [-3.872, 6.465, 13.539], [-8.723, 13.918, 13.562], [-10.61, 12.003, 13.688], [0.247, 4.737, 13.833], [-6.574, 9.825, 13.82], [-1.563, 2.855, 14.089], [-4.461, 8.726, 14.798], [-1.815, 5.77, 14.988], [-7.778, 11.841, 14.909], [1.32, 2.721, 15.045], [-9.628, 9.821, 15.063], [-3.724, 3.799, 15.232], [-6.602, 6.775, 15.217], [-0.561, 0.808, 15.323], [-5.15, 11.327, 16.037], [-8.049, 14.394, 16.217], [0.98, 5.427, 16.311], [-2.125, 8.276, 16.319], [-7.124, 9.285, 16.418], [-10.057, 12.374, 16.561], [-1.041, 3.434, 16.706], [-4.202, 6.341, 16.458], [-4.682, 8.793, 17.499], [-7.604, 11.776, 17.53], [1.407, 2.831, 17.662], [-1.669, 5.847, 17.633], [-2.798, 10.706, 17.815], [-5.695, 13.686, 17.724], [3.295, 4.745, 17.924], [0.276, 7.741, 17.88], [-5.548, 10.869, 18.876], [-8.545, 13.825, 18.931], [0.393, 4.879, 18.993], [-2.628, 7.897, 18.993], [-7.691, 8.775, 19.161], [-10.648, 11.722, 19.141], [-1.704, 2.768, 19.259], [-4.717, 5.788, 19.139], [-5.262, 8.21, 20.138], [-8.209, 11.208, 20.146], [0.751, 2.186, 20.196], [-2.268, 5.22, 20.199], [-3.254, 10.187, 20.55], [-6.23, 13.226, 20.527], [2.739, 4.205, 20.61], [-0.251, 7.201, 20.618], [-5.696, 10.775, 21.521], [-8.675, 13.792, 21.569], [0.293, 4.754, 21.62], [-2.674, 7.756, 21.622], [-7.579, 8.878, 21.808], [-10.588, 11.911, 21.771], [-1.616, 2.881, 21.902], [-4.554, 5.826, 21.764], [-4.744, 8.722, 22.87], [-7.724, 11.754, 22.892], [1.278, 2.702, 22.926], [-1.773, 5.689, 22.952], [-6.611, 6.78, 23.069], [-9.646, 9.86, 23.103], [-0.632, 0.808, 23.187], [-3.678, 3.812, 23.288], [-5.038, 11.404, 24.085], [-8.093, 14.353, 24.272], [0.877, 5.396, 24.203], [-2.133, 8.304, 24.294], [-7.001, 9.48, 24.495], [-10.047, 12.344, 24.568], [-1.065, 3.432, 24.646], [-4.175, 6.306, 24.554]]}, "structure_relaxed_in_r2scan": {"lattice_angstrom": [[4.002, 4.002, 0.0], [-12.006, 12.006, 0.0], [-0.484, -1.624, 41.187]], "species": ["Sn", "Sn", "Sn", "Sn", "Rh", "Rh", "Rh", "Rh", "Sn", "Sn", "Rh", "Rh", "Sn", "Sn", "Rh", "Rh", "P", "Rh", "Rh", "Rh", "Rh", "P", "Rh", "P", "P", "Rh", "P", "Rh", "Rh", "P", "In", "In", "In", "In", "In", "In", "P", "P", "P", "P", "P", "P", "Ga", "Ga", "Ga", "Ga", "Ga", "Ga", "P", "P", "P", "P", "P", "P", "In", "In", "In", "In", "In", "In", "P", "P", "P", "P", "P", "P", "Ga", "Ga", "Ga", "Ga", "Ga", "Ga", "P", "P", "P", "P", "P", "P", "In", "In", "In", "In", "In", "In", "P", "P", "P", "P", "P", "P", "Ga", "Ga", "Ga", "Ga", "Ga", "Ga", "P", "P", "P", "P", "P", "P", "In", "In", "In", "In", "In", "In", "P", "P", "P", "P", "P", "P", "Ga", "Rh", "Ga", "Rh", "Ga", "P", "Ga", "Rh", "Ga", "Rh", "Rh", "P", "P", "P", "P", "Rh", "P", "Rh", "Rh", "Rh", "Rh", "Rh", "Sn", "Sn", "Rh", "Sn", "Sn", "Rh", "Rh", "Rh", "Rh", "Rh", "Sn", "Sn", "Sn", "Sn", "Rh", "Rh", "Rh", "Rh", "Rh", "Rh", "Rh", "Rh", "Sn", "Sn", "Sn", "Sn", "Rh", "Rh", "Rh", "Rh", "Rh", "Rh", "Rh", "Rh", "Sn", "Sn", "Sn", "Sn", "Rh", "Rh", "Rh", "Rh", "Rh", "Rh", "Rh", "Rh", "Sn", "Sn", "Sn", "Sn", "Rh", "Rh", "Rh", "Rh", "Rh", "Rh", "Rh", "Rh", "Sn", "Sn", "Sn", "Sn", "Rh", "Rh", "Rh", "Rh", "Rh", "Rh", "Rh", "Rh"], "cartesian_positions_angstrom": [[-3.993, 10.438, -15.692], [-1.316, 7.426, -15.608], [1.93, 4.338, -15.681], [-7.106, 13.54, -15.625], [-6.255, 8.558, -15.513], [-9.124, 11.256, -15.39], [-0.413, 2.356, -15.435], [-3.293, 5.08, -15.02], [-10.549, 13.102, -14.295], [-4.704, 7.061, -14.238], [0.907, 6.352, -14.164], [-4.87, 12.522, -14.252], [-0.859, 4.376, -13.914], [-7.035, 10.561, -13.977], [-8.253, 13.114, -13.145], [-4.515, 9.9, -13.18], [-4.14, 4.126, -13.02], [-1.915, 6.687, -12.828], [-9.755, 10.544, -12.516], [1.977, 3.227, -12.31], [-1.791, 9.393, -12.3], [-7.817, 15.159, -12.248], [-0.077, 1.359, -12.217], [1.68, 5.409, -12.244], [-3.978, 11.866, -12.236], [-2.275, 3.687, -11.883], [-3.532, 8.082, -11.95], [-6.193, 11.862, -11.772], [-5.825, 8.017, -11.761], [-8.503, 11.912, -11.225], [-2.01, 5.718, -10.173], [-10.054, 13.82, -10.06], [-6.002, 9.974, -9.924], [-5.956, 13.637, -9.835], [-6.002, 6.332, -9.764], [-2.01, 2.362, -9.621], [-8.041, 14.042, -8.388], [-0.129, 5.99, -8.356], [-3.905, 6.0, -8.38], [0.071, 1.969, -8.288], [-4.019, 9.999, -8.287], [-7.978, 9.964, -8.279], [-8.009, 7.985, -6.968], [-8.026, 12.026, -7.061], [-4.028, 4.014, -7.05], [-3.962, 7.98, -7.033], [0.008, -0.036, -7.01], [0.014, 4.008, -7.006], [-6.034, 12.007, -5.706], [-10.002, 12.007, -5.71], [-1.988, 8.007, -5.702], [-5.976, 7.994, -5.707], [2.008, 4.005, -5.708], [-2.014, 3.99, -5.725], [-6.003, 10.005, -4.164], [-10.005, 10.005, -4.164], [-2.001, 6.003, -4.164], [-6.003, 6.003, -4.164], [-10.005, 14.007, -4.164], [-2.001, 2.001, -4.164], [-4.002, 10.005, -2.616], [-8.004, 10.005, -2.616], [0.0, 6.003, -2.616], [-4.002, 6.003, -2.616], [-8.004, 14.007, -2.616], [0.0, 2.001, -2.616], [-8.004, 8.004, -1.308], [-8.004, 12.006, -1.308], [-4.002, 4.002, -1.308], [-4.002, 8.004, -1.308], [0.0, 0.0, -1.308], [0.0, 4.002, -1.308], [-6.003, 12.006, 0.0], [-10.005, 12.006, 0.0], [-2.001, 8.004, 0.0], [-6.003, 8.004, 0.0], [2.001, 4.002, 0.0], [-2.001, 4.002, 0.0], [-6.003, 10.005, 1.549], [-10.005, 10.005, 1.549], [-2.001, 6.003, 1.549], [-6.003, 6.003, 1.549], [-10.005, 14.007, 1.549], [-2.001, 2.001, 1.549], [-4.002, 10.005, 3.098], [-8.004, 10.005, 3.098], [0.0, 6.003, 3.098], [-4.002, 6.003, 3.098], [-8.004, 14.007, 3.098], [0.0, 2.001, 3.098], [-8.004, 8.004, 4.406], [-8.004, 12.006, 4.406], [-4.002, 4.002, 4.406], [-4.002, 8.004, 4.406], [0.0, 0.0, 4.406], [0.0, 4.002, 4.406], [-6.03, 11.946, 5.717], [-9.981, 11.999, 5.716], [-2.006, 8.033, 5.719], [-6.036, 8.008, 5.708], [1.987, 3.954, 5.699], [-1.954, 4.027, 5.76], [-6.143, 13.968, 7.201], [-1.85, 1.953, 7.238], [-2.015, 6.074, 7.327], [-5.992, 6.031, 7.293], [-6.175, 9.956, 7.323], [-10.042, 13.967, 7.312], [0.154, 6.368, 8.649], [-4.063, 9.881, 8.754], [0.03, 1.176, 8.896], [-4.046, 6.3, 8.96], [-8.17, 10.192, 9.082], [-8.484, 15.002, 9.099], [-4.595, 11.91, 9.702], [-6.603, 13.923, 9.767], [-3.284, 4.234, 9.989], [-3.577, 8.231, 10.336], [0.211, 4.953, 10.498], [1.89, 3.264, 10.745], [-8.13, 12.306, 10.79], [0.521, 1.463, 11.122], [-5.866, 8.033, 11.089], [-4.985, 5.72, 11.23], [-7.596, 9.61, 11.382], [-1.739, 7.273, 11.438], [-5.954, 11.337, 11.514], [-10.209, 11.492, 11.524], [-1.33, 2.595, 11.876], [-1.845, 4.977, 11.899], [-3.139, 9.691, 12.089], [0.351, 6.868, 12.235], [-6.355, 13.359, 12.552], [2.572, 4.308, 12.657], [-4.354, 11.241, 13.151], [-1.943, 8.346, 13.497], [-3.884, 6.452, 13.527], [-8.693, 13.908, 13.607], [-10.552, 12.004, 13.712], [0.246, 4.738, 13.787], [-6.644, 9.753, 13.817], [-1.563, 2.859, 14.074], [-4.518, 8.708, 14.828], [-1.821, 5.73, 14.992], [-7.717, 11.828, 14.937], [1.306, 2.73, 15.021], [-9.62, 9.847, 15.105], [-3.755, 3.779, 15.201], [-6.603, 6.764, 15.224], [-0.554, 0.818, 15.302], [-5.113, 11.355, 16.058], [-8.047, 14.422, 16.201], [0.985, 5.417, 16.265], [-2.123, 8.28, 16.29], [-7.107, 9.313, 16.489], [-10.04, 12.387, 16.597], [-1.061, 3.423, 16.714], [-4.214, 6.338, 16.487], [-4.664, 8.792, 17.515], [-7.606, 11.786, 17.559], [1.4, 2.838, 17.632], [-1.672, 5.846, 17.614], [-2.795, 10.708, 17.831], [-5.698, 13.672, 17.766], [3.288, 4.75, 17.912], [0.26, 7.74, 17.862], [-5.532, 10.882, 18.903], [-8.537, 13.86, 18.927], [0.402, 4.888, 18.984], [-2.584, 7.936, 18.979], [-7.666, 8.785, 19.189], [-10.646, 11.738, 19.159], [-1.711, 2.779, 19.264], [-4.686, 5.81, 19.157], [-5.229, 8.232, 20.136], [-8.204, 11.218, 20.141], [0.753, 2.185, 20.154], [-2.257, 5.242, 20.172], [-3.234, 10.223, 20.583], [-6.212, 13.226, 20.582], [2.737, 4.204, 20.624], [-0.231, 7.21, 20.654], [-5.674, 10.782, 21.555], [-8.656, 13.794, 21.559], [0.293, 4.765, 21.608], [-2.655, 7.792, 21.611], [-7.555, 8.892, 21.831], [-10.561, 11.908, 21.784], [-1.593, 2.895, 21.892], [-4.54, 5.858, 21.785], [-4.734, 8.708, 22.897], [-7.732, 11.754, 22.909], [1.274, 2.681, 22.9], [-1.808, 5.698, 22.935], [-6.611, 6.795, 23.11], [-9.629, 9.849, 23.162], [-0.647, 0.806, 23.164], [-3.664, 3.787, 23.298], [-5.029, 11.423, 24.12], [-8.106, 14.342, 24.208], [0.851, 5.353, 24.192], [-2.119, 8.306, 24.272], [-6.99, 9.496, 24.57], [-10.076, 12.34, 24.564], [-1.076, 3.404, 24.691], [-4.14, 6.285, 24.578]]}}, {"contact_face": "(100)", "contact_strains_percent": [-0.5, -5.3], "area_angstrom2": 64.1, "formula": "Ga16In16P36Rh37Sn18", "electron_barrier_eV": 0.87, "hole_barrier_eV": 0.86, "interface_energy_J_per_m2": 0.24, "rough_electron_barriers_at_the_semiconductors_upper_and_lower_faces_from_the_field_in_its_middle_eV": [1.11, 0.64], "k_mesh": [4, 4, 1], "largest_force_eV_per_angstrom": 0.057, "relaxation_settled": true, "thickest_mixed_layer_angstrom": 0.5, "contact_atoms": 55, "contact_atoms_over_3.6_angstrom_from_the_semiconductors": 31, "structure_from_the_learned_potential": {"lattice_angstrom": [[8.004, 0.0, 0.0], [0.0, 8.004, 0.0], [-3.951, -0.025, 37.431]], "species": ["Rh", "Rh", "Sn", "Sn", "Sn", "Sn", "Rh", "Rh", "Rh", "Rh", "Sn", "Sn", "Rh", "Rh", "Rh", "Rh", "P", "P", "Rh", "P", "P", "In", "In", "In", "In", "P", "P", "P", "P", "Ga", "Ga", "Ga", "Ga", "P", "P", "P", "P", "In", "In", "In", "In", "P", "P", "P", "P", "Ga", "Ga", "Ga", "Ga", "P", "P", "P", "P", "In", "In", "In", "In", "P", "P", "P", "P", "Ga", "Ga", "Ga", "Ga", "P", "P", "P", "P", "In", "In", "In", "In", "P", "P", "P", "P", "Ga", "Ga", "Ga", "Ga", "P", "P", "P", "P", "Rh", "Rh", "Rh", "Rh", "Sn", "Sn", "Sn", "Sn", "Rh", "Rh", "Rh", "Rh", "Rh", "Rh", "Rh", "Rh", "Sn", "Sn", "Sn", "Sn", "Rh", "Rh", "Rh", "Rh", "Rh", "Rh", "Rh", "Rh", "Sn", "Sn", "Sn", "Sn", "Rh", "Rh", "Rh", "Rh", "Rh", "Rh"], "cartesian_positions_angstrom": [[3.586, 2.025, -15.722], [3.588, 6.002, -15.718], [6.233, 2.025, -15.424], [6.234, 6.007, -15.415], [2.023, 4.012, -14.849], [2.146, 0.011, -14.82], [7.616, 0.02, -14.327], [4.807, 4.01, -14.202], [7.527, 4.008, -14.06], [4.719, 0.016, -13.979], [3.66, 2.2, -12.857], [3.692, 5.826, -12.855], [1.103, 5.817, -12.784], [1.074, 2.177, -12.738], [6.296, 1.886, -12.471], [6.339, 6.18, -12.461], [0.224, 7.981, -12.222], [6.914, 4.02, -11.808], [2.616, 7.999, -11.778], [5.076, 0.017, -11.61], [1.046, 4.017, -11.351], [1.944, 1.732, -9.92], [1.953, 6.275, -9.91], [6.002, 2.028, -9.847], [6.007, 5.983, -9.845], [3.966, 2.061, -8.36], [3.974, 5.948, -8.357], [0.001, 1.975, -8.317], [0.004, 6.044, -8.314], [-0.02, 0.008, -6.969], [0.028, 4.009, -7.043], [4.009, 8.009, -7.077], [4.013, 4.004, -6.992], [5.973, 0.001, -5.718], [6.031, 4.002, -5.727], [2.018, 8.005, -5.732], [2.007, 4.002, -5.715], [6.003, 6.003, -4.164], [6.003, 2.001, -4.164], [2.001, 6.003, -4.164], [2.001, 2.001, -4.164], [8.004, 6.003, -2.616], [0.0, 2.001, -2.616], [4.002, 6.003, -2.616], [4.002, 2.001, -2.616], [0.0, 0.0, -1.308], [0.0, 4.002, -1.308], [4.002, 8.004, -1.308], [4.002, 4.002, -1.308], [6.003, 0.0, 0.0], [6.003, 4.002, 0.0], [2.001, 8.004, 0.0], [2.001, 4.002, 0.0], [6.003, 6.003, 1.549], [6.003, 2.001, 1.549], [2.001, 6.003, 1.549], [2.001, 2.001, 1.549], [8.004, 6.003, 3.098], [0.0, 2.001, 3.098], [4.002, 6.003, 3.098], [4.002, 2.001, 3.098], [0.0, 0.0, 4.406], [0.0, 4.002, 4.406], [4.002, 8.004, 4.406], [4.002, 4.002, 4.406], [6.013, -0.007, 5.7], [6.013, 3.997, 5.7], [1.992, 7.998, 5.705], [1.992, 3.998, 5.706], [6.022, 1.996, 7.266], [6.021, 5.998, 7.267], [1.988, 1.996, 7.276], [1.988, 5.998, 7.277], [4.012, 1.986, 8.77], [4.012, 5.988, 8.771], [-0.004, 1.991, 8.857], [-0.004, 5.993, 8.858], [3.993, 3.985, 10.074], [3.994, 7.987, 10.075], [-0.002, 3.99, 10.192], [-0.002, 7.993, 10.192], [2.072, 3.99, 11.462], [2.072, 7.992, 11.461], [5.941, 3.988, 11.512], [5.942, 7.99, 11.515], [5.426, 1.987, 12.602], [5.426, 5.987, 12.602], [2.374, 5.995, 12.718], [2.374, 1.992, 12.717], [7.947, 1.988, 13.359], [7.947, 5.991, 13.358], [3.846, 3.99, 13.959], [3.845, 7.992, 13.961], [6.485, 7.991, 14.226], [6.486, 3.989, 14.229], [1.322, 7.992, 14.716], [1.323, 3.99, 14.711], [4.887, 1.988, 15.45], [4.887, 5.99, 15.45], [7.668, 1.988, 15.987], [7.669, 5.991, 15.987], [2.281, 1.989, 16.159], [2.282, 5.991, 16.158], [6.281, 7.991, 16.922], [6.276, 3.99, 16.921], [3.661, 7.991, 17.082], [3.658, 3.989, 17.084], [0.897, 7.99, 17.625], [0.893, 3.989, 17.608], [5.231, 1.986, 18.329], [5.231, 5.99, 18.33], [2.47, 1.989, 18.844], [2.47, 5.988, 18.842], [7.857, 1.982, 19.021], [7.857, 5.994, 19.023], [3.851, 7.99, 19.77], [3.852, 3.989, 19.777], [6.473, 7.989, 19.976], [6.464, 3.987, 19.964], [1.272, 7.99, 20.547], [1.244, 3.99, 20.451], [4.803, 1.989, 21.267], [4.802, 5.988, 21.271]]}, "structure_relaxed_in_r2scan": {"lattice_angstrom": [[8.004, 0.0, 0.0], [0.0, 8.004, 0.0], [-3.936, -0.011, 37.446]], "species": ["Rh", "Rh", "Sn", "Sn", "Sn", "Sn", "Rh", "Rh", "Rh", "Rh", "Sn", "Sn", "Rh", "Rh", "Rh", "Rh", "P", "P", "Rh", "P", "P", "In", "In", "In", "In", "P", "P", "P", "P", "Ga", "Ga", "Ga", "Ga", "P", "P", "P", "P", "In", "In", "In", "In", "P", "P", "P", "P", "Ga", "Ga", "Ga", "Ga", "P", "P", "P", "P", "In", "In", "In", "In", "P", "P", "P", "P", "Ga", "Ga", "Ga", "Ga", "P", "P", "P", "P", "In", "In", "In", "In", "P", "P", "P", "P", "Ga", "Ga", "Ga", "Ga", "P", "P", "P", "P", "Rh", "Rh", "Rh", "Rh", "Sn", "Sn", "Sn", "Sn", "Rh", "Rh", "Rh", "Rh", "Rh", "Rh", "Rh", "Rh", "Sn", "Sn", "Sn", "Sn", "Rh", "Rh", "Rh", "Rh", "Rh", "Rh", "Rh", "Rh", "Sn", "Sn", "Sn", "Sn", "Rh", "Rh", "Rh", "Rh", "Rh", "Rh"], "cartesian_positions_angstrom": [[3.585, 2.02, -15.778], [3.587, 5.99, -15.777], [6.227, 2.05, -15.44], [6.227, 5.962, -15.437], [2.042, 4.005, -14.864], [2.125, 0.003, -14.855], [7.587, 0.006, -14.399], [4.834, 4.004, -14.193], [7.566, 4.003, -14.042], [4.694, 0.006, -14.014], [3.634, 2.183, -12.904], [3.652, 5.829, -12.902], [1.071, 5.845, -12.76], [1.053, 2.149, -12.746], [6.254, 1.877, -12.51], [6.275, 6.154, -12.506], [0.21, 7.993, -12.285], [6.872, 4.009, -11.79], [2.654, 8.002, -11.784], [5.079, 0.008, -11.618], [0.996, 4.004, -11.38], [1.962, 1.714, -9.933], [1.965, 6.286, -9.933], [6.002, 1.992, -9.877], [6.005, 6.018, -9.876], [3.976, 2.06, -8.373], [3.978, 5.944, -8.373], [0.002, 1.972, -8.339], [0.005, 6.032, -8.338], [-0.023, 0.0, -6.992], [0.025, 4.002, -7.05], [4.001, 8.004, -7.089], [4.015, 4.002, -7.007], [5.971, 0.0, -5.722], [6.028, 4.002, -5.723], [2.011, 8.004, -5.731], [2.007, 4.002, -5.717], [6.003, 6.003, -4.164], [6.003, 2.001, -4.164], [2.001, 6.003, -4.164], [2.001, 2.001, -4.164], [8.004, 6.003, -2.616], [0.0, 2.001, -2.616], [4.002, 6.003, -2.616], [4.002, 2.001, -2.616], [0.0, 0.0, -1.308], [0.0, 4.002, -1.308], [4.002, 8.004, -1.308], [4.002, 4.002, -1.308], [6.003, 0.0, 0.0], [6.003, 4.002, 0.0], [2.001, 8.004, 0.0], [2.001, 4.002, 0.0], [6.003, 6.003, 1.549], [6.003, 2.001, 1.549], [2.001, 6.003, 1.549], [2.001, 2.001, 1.549], [8.004, 6.003, 3.098], [0.0, 2.001, 3.098], [4.002, 6.003, 3.098], [4.002, 2.001, 3.098], [0.0, 0.0, 4.406], [0.0, 4.002, 4.406], [4.002, 8.004, 4.406], [4.002, 4.002, 4.406], [6.011, -0.001, 5.72], [6.011, 4.001, 5.719], [1.992, 8.003, 5.716], [1.992, 4.001, 5.715], [6.021, 2.0, 7.278], [6.021, 6.001, 7.278], [1.982, 2.0, 7.273], [1.982, 6.001, 7.273], [3.998, 2.001, 8.785], [3.998, 6.001, 8.785], [0.0, 1.998, 8.871], [0.0, 5.998, 8.871], [4.004, 4.001, 10.113], [4.007, 8.003, 10.11], [0.014, 3.997, 10.202], [0.016, 7.999, 10.199], [2.062, 3.997, 11.493], [2.064, 7.999, 11.488], [5.972, 3.996, 11.522], [5.974, 7.998, 11.517], [5.456, 1.995, 12.516], [5.456, 5.998, 12.516], [2.322, 6.0, 12.669], [2.322, 1.994, 12.669], [7.909, 1.994, 13.389], [7.909, 5.997, 13.389], [3.848, 3.995, 13.982], [3.845, 7.997, 13.984], [6.445, 7.998, 14.242], [6.447, 3.996, 14.247], [1.306, 7.998, 14.61], [1.308, 3.996, 14.602], [4.866, 1.994, 15.428], [4.867, 5.996, 15.428], [7.664, 1.994, 16.008], [7.664, 5.995, 16.009], [2.265, 1.992, 16.124], [2.265, 5.998, 16.122], [6.265, 7.997, 16.926], [6.265, 3.995, 16.933], [3.664, 7.997, 17.094], [3.665, 3.995, 17.081], [0.894, 7.997, 17.59], [0.902, 3.995, 17.562], [5.258, 1.991, 18.334], [5.258, 5.998, 18.334], [2.49, 1.988, 18.799], [2.49, 6.001, 18.796], [7.889, 1.991, 19.006], [7.89, 5.998, 19.007], [3.882, 7.996, 19.775], [3.853, 3.996, 19.768], [6.495, 7.996, 19.975], [6.454, 3.995, 19.971], [1.326, 7.996, 20.562], [1.248, 3.995, 20.421], [4.812, 2.004, 21.262], [4.811, 5.984, 21.265]]}}], "notes_on_the_results": {"notes": ["in cells 1 and 2 the two interfaces together are rich in the semiconductor's anions, as the search could choose among a face's endings and add atoms; a real contact with fewer to draw on could have another barrier", "in 1 of its 2 cells the two crystals have mixed, so the interface isn't abrupt: the barrier there is that of the mixed layer found, and not of the contact's own crystal and face, and the interface energy includes the heat of that reaction, as far as this thin cell and short search let it go", "the search could add or remove atoms at the chemical potentials given, as if from a reservoir, and the interface energy includes what that gained; had the two crystals been their only source, with pure elements left over or the alloy's proportions shifted, the same cells would give 0.57 J/m², or less if those elements reacted in turn", "along (001) this ordered alloy is a stack of pure planes, and the search tried only three of each face's four endings, so which parent compound's layer meets the contact, and a surplus of up to a plane, may come from that limit or from only a slight preference"]}, "run_times": ["structure search with the learned potential PET-MAD, 2 runs (123 to 206 atoms): 707 to 879 s each on 16 vCPUs (AMD EPYC).", "r²SCAN relaxation in our DFT code (206 atoms): 265 s on 60 vCPUs (AMD EPYC).", "r²SCAN single point in our DFT code (206 atoms): 748 s on 60 vCPUs (AMD EPYC).", "r²SCAN relaxation in our DFT code (123 atoms): 229 s on 16 vCPUs (AMD EPYC).", "r²SCAN single point in our DFT code (123 atoms): 189 s on 16 vCPUs (AMD EPYC)."]}